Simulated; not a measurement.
{"formula": "PbInF4", "space_group": "P-1", "property": "Bader charges", "method": {"name": "r²SCAN, with Bader's analysis of the density", "program": "our DFT code", "known_error": "In our tests on over 100 crystals, our DFT code's and VASP's mean charges of an element differed by 0.01 e in the median, and by about 0.3 e at most, in perchlorates, where our DFT code's match a calculation with all the electrons."}, "notes": ["Sites are numbered by element in the order of the structure's list, and are given only where an element's atoms differ by 0.05 e or more.", "A Bader charge is not an oxidation state: in a salt it's usually smaller, and in an alloy it also counts how the atoms share the space.", "Our own script averages the atoms' charges, and gives any maximum of the density on a bond between two like atoms of a non-metal or metalloid to those atoms.", "The values leave out spin–orbit coupling.", "The remaining notes are on the crystal's structure and ground state.", "Without spin–orbit coupling, the gap in r²SCAN of a halide of Tl or Pb is typically about 10% too narrow.", "With spin–orbit coupling a gap in r²SCAN is usually too narrow, so it needn't be nearer the real one than the gap without."], "structure": {"cell": {"a": 5.661, "b": 5.748, "c": 7.29, "alpha": 111.31, "beta": 108.65, "gamma": 94.26}, "sites": [["Pb", "2i", 0.2465, 0.7847, 0.5238], ["In", "1a", 0, 0, 0], ["In", "1e", 0.5, 0.5, 0], ["F", "2i", 0.0382, 0.0998, 0.7567], ["F", "2i", 0.0478, 0.6465, 0.8205], ["F", "2i", 0.3917, 0.1312, 0.163], ["F", "2i", 0.4211, 0.2088, 0.5999]], "relaxed_in": "r²SCAN", "starting_structure": "a calculated one from the Alexandria database"}, "values": {"mean_charges_e": {"Pb": 1.6, "In": 1.58, "F": -0.8}, "charges_of_unlike_sites_e": {"In1": 2.19, "In2": 0.98}, "mean_basin_volumes_Å3": {"Pb": 22.6, "In": 18.7, "F": 15.2}}, "ground_state": {"method": "r²SCAN", "program": "our DFT code", "energy_above_hull_meV_per_atom": 63, "magnetic_order": "none"}, "run_times": {"this_property": ["Our DFT code, r²SCAN single point with Bader charges (12 atoms, 225 k-points): 12 s on 16 vCPUs (Intel Xeon)."]}}